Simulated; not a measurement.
{"formula": "RbSrRuO3", "space_group": "C2/m", "property": "magnetic ordering temperature, exchange couplings and magnons", "method": {"name": "r²SCAN linear response, with a classical Monte Carlo", "program": "The DFT code and UppASD 6.0.2", "known_error": "On insulators it came within a fifth of the measured ordering temperature for 10 of 16 in our first test, but within a quarter for only 3 of 11 in a second, where it gave 0.5 to 5 times the measured one."}, "notes": ["These values belong to the calculated collinear order, which may well not be the real one, and another order would have others.", "The spins are turned slightly, with all the electrons free to relax, and the energy is mapped on E = −Σ J e·e over pairs of unit vectors, so a positive J favours parallel spins.", "The response is on a k-mesh of 80 points, with 252 empty bands and a smearing of 0.05 eV.", "The model leaves out anisotropy, which can hold a collinear order against a small gain.", "The Curie–Weiss temperature is much rougher than an ordering temperature, and can have the wrong sign where couplings compete.", "A coupling's neighbours are the number of such pairs that an atom of its first site has, on average.", "With the same couplings, quantum spins S would have mean-field and Curie–Weiss temperatures (S + 1)/S times as large as these classical ones.", "An element's sites are numbered as they come in the structure.", "The remaining notes are on the crystal's structure and ground state.", "r²SCAN can choose the wrong magnetic order, or give one to a crystal that really has none."], "caution": "Some of these results are doubtful; see the notes after them.", "structure": {"cell": {"a": 13.657, "b": 3.88, "c": 8.086, "beta": 105.87}, "sites": [["Rb", "4i", 0.1456, 0, 0.065], ["Sr", "4i", 0.1562, 0, 0.5792], ["Ru", "4i", 0.4946, 0, 0.7147], ["O", "4i", 0.0058, 0, 0.2893], ["O", "4i", 0.3449, 0, 0.6336], ["O", "4i", 0.3585, 0, 0.2217]], "relaxed_in": "r²SCAN", "starting_structure": "a calculated one from the Alexandria database"}, "values": {"neel_temperature_K": null, "mean_field_temperature_K": null, "curie_weiss_temperature_K": -587, "model_keeps_the_order": false, "magnon_bandwidth_meV": null, "mean_spins_with_what_they_induce_μB": {"Ru": 2.66}, "chief_couplings": [{"pair": "Ru–Ru", "distance_Å": 3.52, "neighbours": 1, "spins": "opposed", "J_meV": -10.8}, {"pair": "Ru–Ru", "distance_Å": 3.88, "neighbours": 2, "spins": "opposed", "J_meV": -76.4}, {"pair": "Ru–Ru", "distance_Å": 4.58, "neighbours": 1, "spins": "parallel", "J_meV": -1.7}, {"pair": "Ru–Ru", "distance_Å": 7.76, "neighbours": 2, "spins": "parallel", "J_meV": 8.1}, {"pair": "Ru–Ru", "distance_Å": 8.97, "neighbours": 4, "spins": "parallel", "J_meV": 0.05}, {"pair": "Ru–Ru", "distance_Å": 8.97, "neighbours": 4, "spins": "half opposed", "J_meV": 0.0}]}, "ground_state": {"method": "r²SCAN", "program": "dft", "energy_above_hull_meV_per_atom": 11, "magnetic_order": "antiferromagnetic"}, "notes_on_the_results": {"notes": ["In this calculation it is an insulator. The moments on O2 (0.16 μB) and O3 (0.20 μB) count as induced, and not as spins.", "All of one atom's couplings add up to: Ru +180 meV. In such a sum each counts as positive where it favours this order. The model fades them out between 7 and 14 Å, and each sum is of the faded ones, though the chief couplings are given whole. In the model, parallel spins lie 166 meV per spin above this order, with the structure held.", "Cooled in UppASD, the model ends in a spiral or canted state, 1.2 meV per spin below this order. That gain is 1.3% of the cooled state's energy. In that state the Ru–Ru pairs at 4.58 Å that are parallel in this order have a mean cosine of −1.00, and the Ru–Ru pairs at 8.09 Å that are opposed in this order have a mean cosine of +1.00.", "In a classical Monte Carlo (UppASD) the cooled state orders at 125 K, against 707 K in mean field. Since that state isn't the collinear order that was calculated, neither of its temperatures is given as a value. Its couplings of over a twentieth of the strongest join the spins only into chains. The Monte Carlo's figure then rests on what little holds the order together, and on the shape of the sample that was simulated, so it isn't given as a value. Whether and where the real crystal orders would also depend on quantum fluctuations and on the anisotropy, which is left out.", "The remaining notes are on the crystal's structure and ground state.", "The crystal's relaxation moved far from the starting structure.", "Without a U, the gap in r²SCAN of a compound with moments on an open d shell can be several times too narrow.", "The ground state leaves out spin–orbit coupling, which is strong on Ru, and can change or remove the moments, and with them the order and any gap."]}, "run_times": {"this_property": ["r²SCAN single point (24 atoms, 36 k-points, spin-polarised, light settings): 16 s on 16 vCPUs (Intel Xeon).", "r²SCAN single point with exchange couplings (24 atoms, 80 k-points, spin-polarised): 17 min on 16 vCPUs (Intel Xeon).", "UppASD, classical Heisenberg Monte Carlo temperature scan with the model's ground state (4 spins and 224 couplings per cell, supercells of some thousands of spins): 58 s on 16 vCPUs (AMD EPYC).", "Together these used 4.9 vCPU-hours."]}}